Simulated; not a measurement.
{"formula": "CsCrUO6(OH)·H2O", "space_group": "P2_1/c", "property": "Bader charges", "method": {"name": "r²SCAN, with Bader's analysis of the density", "program": "our DFT code", "known_error": "In our tests on over 100 crystals, our DFT code's and VASP's mean charges of an element differed by 0.01 e in the median, and by about 0.3 e at most, in perchlorates, where our DFT code's match a calculation with all the electrons."}, "notes": ["Sites are numbered by element in the order of the structure's list, and are given only where an element's atoms differ by 0.05 e or more.", "A Bader charge is not an oxidation state: in a salt it's usually smaller, and in an alloy it also counts how the atoms share the space.", "Our own script averages the atoms' charges, and gives any maximum of the density on a bond between two like atoms of a non-metal or metalloid to those atoms.", "The values leave out spin–orbit coupling.", "The remaining notes are on the crystal's structure and ground state.", "Where empty 5f levels set the gap, that in r²SCAN can be far narrower than a hybrid functional's, and we haven't tested it against measurement.", "With spin–orbit coupling a gap in r²SCAN is usually too narrow, so it needn't be nearer the real one than the gap without."], "caution": "The crystal's structure or ground state is in some doubt; see the notes after the results.", "structure": {"cell": {"a": 8.373, "b": 11.789, "c": 9.37, "beta": 111.95}, "sites": [["Cs", "4e", 0.0791, 0.2107, 0.4795], ["Cr", "4e", 0.3118, 0.6428, 0.4857], ["U", "4e", 0.4761, 0.5755, 0.1786], ["O", "4e", 0.0445, 0.5948, 0.7677], ["O", "4e", 0.1183, 0.6164, 0.3714], ["O", "4e", 0.2794, 0.5003, 0.1418], ["O", "4e", 0.3288, 0.1535, 0.2874], ["O", "4e", 0.3097, 0.7431, 0.0869], ["O", "4e", 0.3883, 0.5347, 0.6024], ["O", "4e", 0.4138, 0.5836, 0.9091], ["O", "4e", 0.4355, 0.6702, 0.3865], ["H", "4e", 0.0067, 0.0235, 0.7789], ["H", "4e", 0.1684, 0.582, 0.8099], ["H", "4e", 0.4328, 0.6586, 0.8754]], "relaxed_in": "r²SCAN", "starting_structure": "a measured one from the Crystallography Open Database"}, "values": {"mean_charges_e": {"Cs": 0.93, "Cr": 2.21, "U": 3.1, "O": -1.01, "H": 0.61}, "charges_of_unlike_sites_e": {"O1": -1.24, "O2": -0.83, "O3": -0.93, "O4": -0.96, "O5": -0.95, "O6": -0.94, "O7": -1.23, "O8": -0.97}, "mean_basin_volumes_Å3": {"Cs": 37.2, "Cr": 7.3, "U": 14.3, "O": 17.6, "H": 2.2}}, "ground_state": {"method": "r²SCAN", "program": "our DFT code", "energy_above_hull_meV_per_atom": 0, "magnetic_order": "none"}, "notes_on_the_results": {"notes": ["The basins leave out 4% of the cell, where the density is under 0.001 electrons per bohr³.", "The remaining notes are on the crystal's structure and ground state.", "The ground state's band edges weren't searched for again with spin–orbit coupling, so its gap with that may be too wide."]}, "run_times": {"this_property": ["Our DFT code, r²SCAN single point with Bader charges (56 atoms, 48 k-points): 68 s on 16 vCPUs (AMD EPYC)."]}}